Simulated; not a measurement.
{"formula": "Sc4Ru2PdZn", "space_group": "R-3m", "property": "electric field gradients and quadrupole couplings", "method": {"name": "r²SCAN", "program": "our DFT code", "known_error": "In our tests on 74 crystals, 83 quadrupole couplings of various elements lay typically 10% from the measured ones, and within 25% four times in five, though small ones can be far off."}, "notes": ["The gradients are for atoms at rest. Vzz is the tensor's principal value of largest size. A coupling is the size of eQVzz/h, for the isotope's tabulated quadrupole moment Q (Stone, IAEA, INDC(NDS)-0833, 2021). A site's number counts its element's sites in the structure's order.", "The gradient at Pd is what is left of large parts that cancel. In our repeats of gradients over 0.3 × 10²¹ V/m² that passed our other checks, our DFT code's and VASP's sizes differed by over a quarter at 3 of 36 sites of Pd and 12 of 55 of Pt."], "caution": "Some of these results are doubtful; see the notes after them.", "structure": {"cell": {"a": 4.576, "c": 22.545}, "sites": [["Sc", "6c", 0, 0, 0.1242], ["Sc", "6c", 0, 0, 0.3747], ["Ru", "6c", 0, 0, 0.2491], ["Pd", "3a", 0, 0, 0], ["Zn", "3b", 0, 0, 0.5]], "relaxed_in": "r²SCAN", "starting_structure": "a calculated one from the Alexandria database"}, "values": {"sites": {"Sc1": {"Vzz_1e21_V_per_m2": -0.56, "asymmetry": 0.0, "Vzz_axis": "along c (along its bonds to Pd and Ru)", "isotope": "45Sc", "quadrupole_coupling_size_MHz": 2.98, "highest_NQR_line_MHz": 0.639}, "Sc2": {"Vzz_1e21_V_per_m2": 0.43, "asymmetry": 0.0, "Vzz_axis": "along c (along its bonds to Ru and Zn)", "isotope": "45Sc", "quadrupole_coupling_size_MHz": 2.27, "highest_NQR_line_MHz": 0.485}, "Ru": {"Vzz_1e21_V_per_m2": -1.32, "asymmetry": 0.0, "isotope": "101Ru", "quadrupole_coupling_size_MHz": 14.7, "highest_NQR_line_MHz": 4.41}, "Pd": {"Vzz_1e21_V_per_m2": -0.53, "asymmetry": 0.0, "isotope": "105Pd", "quadrupole_coupling_size_MHz": 8.53, "highest_NQR_line_MHz": 2.56}, "Zn": {"Vzz_1e21_V_per_m2": -0.21, "asymmetry": 0.0, "isotope": "67Zn", "quadrupole_coupling_size_MHz": 0.605, "highest_NQR_line_MHz": 0.182}}}, "ground_state": {"method": "r²SCAN", "program": "our DFT code", "energy_above_hull_meV_per_atom": 40, "magnetic_order": "none"}, "notes_on_the_results": {"notes": ["At Ru, Pd and Zn, a coarser mesh of k-points may change the gradient by up to a quarter, or by 0.04 × 10²¹ V/m² where it is small."]}, "run_times": {"this_property": ["Our DFT code, r²SCAN single point with electric field gradients (8 atoms, 2,916 k-points): 18 s on 16 vCPUs (AMD EPYC).", "Our DFT code, r²SCAN single point with electric field gradients (8 atoms, 1,372 k-points): 26 s on 4 vCPUs (AMD EPYC).", "Together these used 6.5 vCPU-minutes."]}}